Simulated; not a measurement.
{"material": "Cr(110) on NbB(010) (CrB structure)", "family": "metal films on borides", "design": {"metal": "Cr(110)", "substrate": "NbB(010)"}, "interface": "Cr(110) on NbB(010) (CrB structure)", "metal_structure": "bcc", "model": "A clean film on a clean face, at 0 K. It is strained to a common cell with at least six of its atoms to a layer, and never to a smaller one or a multiple of that, even where the two lattices match, so it usually meets the face at many different sites. The work of adhesion is the work to part them, or twice the metal's surface energy if that is less. The contact angle follows from it by the Young–Dupré equation.", "method": "r²SCAN+rVV10 with PAW at 450 eV, in our DFT code. The learned potential PET-MAD searched for the face's reconstruction and the film's placing, and DFT relaxed the lowest that it found, with the ceramic's lower half held and the film's outer layers rigid. There is no dipole correction. Each material's crystal and surface energy, and an insulator's band edges, were calculated once beforehand, and aren't among this design's timed runs.", "check_against_measurements": {"summary": "The work of adhesion was compared with published wetting, mostly read at second hand (Samsonov 1973, Passerone 2006 and 2007, and others). Nearly all is of liquid drops, whose works were divided by 0.78, the median ratio of the liquids' measured tensions to the calculated surface energies. On 18 pairs, changes were 1.21 J/m² off, against 1.36 for predicting none. All 18 were calculated to wet fully, though 13 were measured at over 90°, perhaps on oxidised faces. Each value is then twice the metal's surface energy, whatever the substrate. With one disputed pair, Cu on TiB₂, the method is no better than predicting no change. The height is unchecked. Those pairs are all on TiB₂, ZrB₂ and HfB₂, so the other borides are unchecked, as are films of Sb, Bi and compounds.", "properties": {"work of adhesion": {"bar": "missed, with an error in a change of 1.21 J/m² where at most 0.45 was allowed, and 55% of signs right where 80% were needed", "least_change_taken_as_resolved": "1.3 J/m²"}}}, "warnings": ["This method makes chromium far too magnetic, with 2.4 to 2.8 μB inside test films and a lattice constant of 2.945 Å in our DFT code, and 2.7 μB and 2.950 Å for the crystal in VASP, against a measured 0.62 μB and 2.884 Å (as quoted by Harris-Lee et al. 2021, arXiv:2103.02532). Held nonmagnetic, in cells of other strains, its surface energy was a quarter higher, and its work to part about 0.1 J/m² higher on three oxides and 1.0 higher on one nitride. So its values needn't be real chromium's.", "The pair was screened for reactions by a potential with no spin, which can miss this metal's."], "caution": "Some of these results are doubtful; see the notes after them.", "work_of_adhesion_J_per_m2": 4.15, "work_to_part_J_per_m2": 4.15, "work_to_part_before_sides_relax_J_per_m2": 4.36, "work_to_part_by_PET_MAD_J_per_m2": 4.48, "given_back_as_sides_relax_J_per_m2": {"film": 0.12, "ceramic": 0.09}, "contact_angle_degrees": 71, "metal_surface_energy_J_per_m2": 3.13, "ceramic_surface_energy_mean_of_both_faces_J_per_m2": 3.72, "first_layer_above_highest_ceramic_atom_angstrom": 2.35, "first_layer_to_nearest_ceramic_atom": {"Cr–Nb": {"least_angstrom": 2.6, "mean_angstrom": 2.75, "film_atoms": 10, "film_atoms_near_the_least": 9, "near_means_within_angstrom": 0.35}, "Cr–B": {"least_angstrom": 2.96, "mean_angstrom": 3.45, "film_atoms": 10, "film_atoms_near_the_least": 3, "near_means_within_angstrom": 0.35}}, "in_the_top_angstrom_of_a_cell_of_the_bare_face": "1 Nb and 1 B", "area_angstrom2": 62.5, "film_principal_strains": [0.0336, -0.0142], "angle_as_laid_between_film_shortest_in_plane_bond_and_face_shortest_repeat_degrees": 7.4, "k_mesh": [4, 3, 1], "crystals": ["NbB is indexed in Cmcm, with a = 3.293 Å, b = 8.729 Å, c = 3.163 Å, as DFT relaxed it. It started from the Crystallography Open Database's entry 1511254, which PET-MAD relaxed first."], "structure_relaxed_by_PET_MAD": {"cell_angstrom": [[-3.293, 6.326, 0.0], [-6.586, -6.326, 0.0], [0.0, 0.0, 26.032]], "elements": ["Nb", "Nb", "Nb", "Nb", "Nb", "Nb", "B", "B", "B", "B", "B", "B", "B", "B", "B", "B", "B", "B", "Nb", "Nb", "Nb", "Nb", "Nb", "Nb", "Nb", "Nb", "Nb", "Nb", "Nb", "Nb", "B", "B", "B", "B", "B", "B", "B", "B", "B", "B", "B", "B", "Nb", "Nb", "Nb", "Nb", "Nb", "Nb", "Cr", "Cr", "Cr", "Cr", "Cr", "Cr", "Cr", "Cr", "Cr", "Cr", "Cr", "Cr", "Cr", "Cr", "Cr", "Cr", "Cr", "Cr", "Cr", "Cr", "Cr", "Cr", "Cr", "Cr", "Cr", "Cr", "Cr", "Cr", "Cr", "Cr", "Cr", "Cr", "Cr", "Cr", "Cr", "Cr", "Cr", "Cr", "Cr", "Cr"], "positions_angstrom": [[-3.293, -0.792, 5.5], [-6.586, -0.792, 5.5], [-6.586, -3.955, 5.5], [-3.293, 2.371, 5.5], [-6.586, 2.371, 5.5], [-3.293, 5.534, 5.5], [-4.94, -2.373, 6.255], [-8.233, -2.373, 6.255], [-1.647, 0.79, 6.255], [-4.94, 0.79, 6.255], [-8.233, 0.79, 6.255], [-4.94, 3.953, 6.255], [-4.939, -0.791, 7.205], [-8.232, -0.791, 7.205], [-1.646, 2.372, 7.205], [-4.939, 2.372, 7.205], [-4.939, -3.954, 7.205], [-1.646, -0.791, 7.205], [-3.293, -2.372, 7.985], [-6.586, -2.372, 7.985], [-6.586, -5.535, 7.985], [-3.293, 0.791, 7.985], [-6.586, 0.791, 7.985], [-3.293, 3.954, 7.985], [-4.938, -0.788, 9.828], [-8.219, -0.796, 9.831], [-1.646, 2.376, 9.835], [-4.95, 2.387, 9.822], [-4.928, -3.961, 9.823], [-1.66, -0.778, 9.83], [-3.305, -2.37, 10.634], [-6.571, -2.379, 10.605], [-6.585, -5.54, 10.611], [-3.306, 0.804, 10.605], [-6.572, 0.794, 10.633], [-3.294, 3.965, 10.611], [-3.32, -0.777, 11.578], [-6.557, -0.798, 11.574], [-6.568, -3.971, 11.499], [-3.31, 2.396, 11.498], [-6.585, 2.375, 11.616], [-3.293, 5.538, 11.496], [-4.953, -2.4, 12.417], [-8.197, -2.398, 12.432], [-1.678, 0.827, 12.429], [-4.924, 0.827, 12.413], [-8.221, 0.727, 12.409], [-4.948, 4.023, 12.412], [-8.634, -1.348, 14.711], [-11.112, -0.187, 14.708], [-13.173, -3.938, 14.356], [-13.661, 1.148, 14.677], [-9.378, 3.652, 14.689], [-6.392, -0.299, 14.414], [-9.003, 1.193, 14.715], [-10.744, -2.719, 14.721], [-11.522, 2.395, 14.739], [-13.359, -1.236, 14.41], [-7.542, 0.525, 16.5], [-10.194, 1.748, 16.593], [-12.215, -2.058, 16.496], [-9.56, -3.282, 16.594], [-14.816, -0.765, 16.439], [-10.534, 4.31, 16.552], [-9.877, -0.765, 16.604], [-11.9, -4.6, 16.446], [-12.518, 0.483, 16.55], [-7.857, 3.068, 16.45], [-8.561, -1.4, 18.449], [-11.196, -0.135, 18.449], [-13.172, -3.931, 18.449], [-13.83, 1.13, 18.449], [-9.22, 3.66, 18.449], [-6.256, -0.135, 18.45], [-8.89, 1.13, 18.45], [-10.866, -2.666, 18.45], [-11.525, 2.395, 18.45], [-13.501, -1.4, 18.45], [-7.573, 0.497, 20.532], [-10.208, 1.762, 20.532], [-12.184, -2.033, 20.532], [-9.549, -3.298, 20.532], [-14.818, -0.768, 20.532], [-10.537, 4.293, 20.532], [-9.878, -0.768, 20.532], [-11.854, -4.563, 20.532], [-12.513, 0.497, 20.532], [-7.902, 3.028, 20.532]]}, "structure_relaxed_by_DFT": {"cell_angstrom": [[-3.293, 6.326, 0.0], [-6.586, -6.326, 0.0], [0.0, 0.0, 26.032]], "elements": ["Nb", "Nb", "Nb", "Nb", "Nb", "Nb", "B", "B", "B", "B", "B", "B", "B", "B", "B", "B", "B", "B", "Nb", "Nb", "Nb", "Nb", "Nb", "Nb", "Nb", "Nb", "Nb", "Nb", "Nb", "Nb", "B", "B", "B", "B", "B", "B", "B", "B", "B", "B", "B", "B", "Nb", "Nb", "Nb", "Nb", "Nb", "Nb", "Cr", "Cr", "Cr", "Cr", "Cr", "Cr", "Cr", "Cr", "Cr", "Cr", "Cr", "Cr", "Cr", "Cr", "Cr", "Cr", "Cr", "Cr", "Cr", "Cr", "Cr", "Cr", "Cr", "Cr", "Cr", "Cr", "Cr", "Cr", "Cr", "Cr", "Cr", "Cr", "Cr", "Cr", "Cr", "Cr", "Cr", "Cr", "Cr", "Cr"], "positions_angstrom": [[-3.293, -0.792, 5.5], [-6.586, -0.792, 5.5], [-6.586, -3.955, 5.5], [-3.293, 2.371, 5.5], [-6.586, 2.371, 5.5], [-3.293, 5.534, 5.5], [-4.94, -2.373, 6.255], [-8.233, -2.373, 6.255], [-1.647, 0.79, 6.255], [-4.94, 0.79, 6.255], [-8.233, 0.79, 6.255], [-4.94, 3.953, 6.255], [-4.939, -0.791, 7.205], [-8.232, -0.791, 7.205], [-1.646, 2.372, 7.205], [-4.939, 2.372, 7.205], [-4.939, -3.954, 7.205], [-1.646, -0.791, 7.205], [-3.293, -2.372, 7.985], [-6.586, -2.372, 7.985], [-6.586, -5.535, 7.985], [-3.293, 0.791, 7.985], [-6.586, 0.791, 7.985], [-3.293, 3.954, 7.985], [-4.94, -0.791, 9.851], [-8.227, -0.794, 9.862], [-1.647, 2.372, 9.856], [-4.939, 2.38, 9.854], [-4.94, -3.961, 9.853], [-1.652, -0.787, 9.862], [-3.3, -2.373, 10.64], [-6.582, -2.374, 10.612], [-6.59, -5.539, 10.633], [-3.298, 0.793, 10.612], [-6.579, 0.792, 10.637], [-3.289, 3.958, 10.633], [-3.307, -0.787, 11.571], [-6.572, -0.794, 11.569], [-6.589, -3.962, 11.537], [-3.291, 2.381, 11.538], [-6.586, 2.372, 11.591], [-3.293, 5.536, 11.546], [-4.949, -2.392, 12.4], [-8.204, -2.399, 12.424], [-1.675, 0.819, 12.424], [-4.932, 0.808, 12.396], [-8.219, 0.759, 12.416], [-4.952, 3.987, 12.418], [-8.612, -1.384, 14.862], [-11.14, -0.161, 14.864], [-13.17, -3.939, 14.548], [-13.759, 1.181, 14.818], [-9.284, 3.606, 14.828], [-6.329, -0.252, 14.582], [-8.934, 1.146, 14.884], [-10.819, -2.686, 14.889], [-11.52, 2.391, 14.862], [-13.424, -1.295, 14.576], [-7.556, 0.503, 16.844], [-10.212, 1.758, 16.912], [-12.197, -2.047, 16.845], [-9.54, -3.302, 16.911], [-14.815, -0.771, 16.818], [-10.536, 4.3, 16.876], [-9.876, -0.771, 16.917], [-11.869, -4.581, 16.838], [-12.509, 0.482, 16.874], [-7.882, 3.037, 16.838], [-8.559, -1.404, 18.944], [-11.193, -0.139, 18.944], [-13.169, -3.934, 18.944], [-13.828, 1.126, 18.944], [-9.217, 3.657, 18.944], [-6.253, -0.139, 18.944], [-8.888, 1.126, 18.944], [-10.864, -2.669, 18.944], [-11.522, 2.391, 18.944], [-13.498, -1.404, 18.944], [-7.571, 0.494, 21.026], [-10.205, 1.759, 21.026], [-12.181, -2.037, 21.026], [-9.546, -3.302, 21.026], [-14.815, -0.772, 21.026], [-10.534, 4.289, 21.026], [-9.876, -0.772, 21.026], [-11.852, -4.567, 21.026], [-12.51, 0.494, 21.026], [-7.9, 3.024, 21.026]]}, "notes_on_the_results": {"warnings": ["Some of the ceramic's atoms have moments in the joined cell, so its bare slab was relaxed with spin too, from those moments. That lowered it by 0.05 J/m², with moments that ended at up to 0.43 μB. The work to part allows for this, though only roughly, since the two cells' moments needn't be arranged alike. The ceramic's surface energy doesn't."]}, "run_times": ["search of a film's placings with PET-MAD (88 atoms): 50 s on 16 vCPUs (AMD EPYC).", "r²SCAN+rVV10 relaxation of a slab in our DFT code, 9 runs (40 to 88 atoms): 26 to 714 s each on 16 vCPUs (AMD EPYC, Intel Xeon)."]}